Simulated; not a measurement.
{"formula": "Tl2CdSnSe4", "space_group": "I-42m", "property": "relaxed structure and ground state", "method": {"name": "optB88-vdW", "program": "VASP 6.6.1", "in_general": "The crystal is relaxed with density functional theory in VASP, a plane-wave PAW code, using optB88-vdW, a nonlocal van der Waals functional, with spin. DFT starts from a learned potential's guess (PET-MAD or PET-OMat) where that lies near the starting structure, and from the starting structure too where the guess goes far. A few collinear magnetic orders are tried wherever a moment survives, and the relaxation keeps the starting symmetry unless such an order lowers it. All this is at 0 K, for perfectly ordered crystals, without zero-point energy, spin–orbit coupling or a Hubbard U. VASP gives the energies, forces and stresses, and our own optimiser moves the atoms and the cell, with the stress corrected for the finite cutoff.", "caveats": ["Spin–orbit coupling, which is left out, may narrow or close this gap. In our tests on 202 insulators with thallium, pooled over methods from PBE and r²SCAN to hybrids and G₀W₀, it took 0.15 eV off the gap in the median, and up to 1.0."]}, "structure": {"cell": {"a": 8.135, "c": 6.972}, "sites": [["Tl", "4c", 0, 0.5, 0], ["Cd", "2a", 0, 0, 0], ["Sn", "2b", 0, 0, 0.5], ["Se", "8i", 0.1746, 0.1746, 0.2646]], "relaxed_in": "optB88-vdW", "starting_structure": "a calculated one, made by putting other elements into a structure from the Materials Project or the Crystallography Open Database and relaxing it with the learned potential PET-OMat", "before_relaxation": {"space_group": "I-42m", "cell": {"a": 8.253, "c": 7.038}, "sites": [["Tl", "4c", 0, 0.5, 0], ["Cd", "2a", 0, 0, 0], ["Sn", "2b", 0, 0, 0.5], ["Se", "8i", 0.1704, 0.1704, 0.2661]]}}, "values": {"volume_Å3_per_atom": 28.84, "density_g_per_cm3": 6.88, "formation_energy_eV_per_atom": -0.469, "band_gap_eV": 0.71, "least_direct_gap_eV": 0.71, "magnetic_order": "none"}, "notes_on_the_results": {"notes": ["Relaxed Tl₂CdSnSe₄: space group I-42m, 8 atoms in the primitive cell, 28.84 Å³ per atom, 6.88 g/cm³", "Neighbours: Tl has 8 Se (4 at 3.42 and 4 at 3.53 Å) and 2 Tl at 3.49 Å. Cd has 4 Se at 2.73 Å [CdSe₄ tetrahedron, angles 95 to 117°]. Sn has 4 Se at 2.59 Å [SnSe₄ tetrahedron, angles 101 to 114°]. Se has 1 Sn at 2.59 Å, 1 Cd at 2.73 Å (Sn–Se–Cd 82°) and 4 Tl (2 at 3.42 and 2 at 3.53 Å). The shortest Cd–Sn distance is 3.49 Å.", "Formation energy: −0.469 eV per atom, from hcp Tl (space group P6_3/mmc), hcp Cd (space group P6_3/mmc), grey Sn (space group Fd-3m) and trigonal Se (space group P3_121).", "Magnetism: no moments survive from a start with parallel spins.", "Band gap (optB88-vdW): 0.71 eV, direct, at the zone-boundary point k = (1, 0, 0). Spin–orbit coupling, which is left out, may narrow or close this gap. In our tests on 202 insulators with thallium, pooled over methods from PBE and r²SCAN to hybrids and G₀W₀, it took 0.15 eV off the gap in the median, and up to 1.0. Here k is in the reciprocal axes of the conventional cell."]}, "run_times": {"this_calculation": ["The learned potential PET-MAD, first guess at the structure, which DFT may not use (8 atoms): 13 s on 4 vCPUs (AMD EPYC).", "VASP, optB88-vdW single point (8 atoms, 3×3×3 k-mesh, spin-polarised, light settings): 34 s on 16 vCPUs (AMD EPYC).", "The learned potential PET-OMat, finite-difference Hessian to precondition DFT's relaxation, 2 runs (8 atoms): 7 s each on 4 vCPUs (Intel Xeon).", "VASP, optB88-vdW relaxation, 2 runs (8 atoms, 3 steps): 84 s (3×3×3 k-mesh) and 96 s (5×5×5 k-mesh) on 16 vCPUs (AMD EPYC).", "VASP, optB88-vdW single point with band energies (8 atoms, 5×5×5 k-mesh, bands at 63 k-points): 88 s on 16 vCPUs (AMD EPYC).", "Together these used 82 vCPU-minutes."]}}